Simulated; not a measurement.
{"step": "CH3C(N)NCH(CH)CH2* → CH3C(N)N* + CH2CHCH*", "face": "CoAl(110)", "about": "Part of a network of reactions for the thermal atomic layer deposition of CoAl on itself. The slab was cut from the crystal at rev-vdW-DF2's lattice (a = 2.839 Å), and is 6.2 Å thick, with its lowest 50% of atoms held and Al and Co outermost. It's the face that NiAl and RhAl have lowest in rev-vdW-DF2, and its surface energy is 5% above that of CoAl's own lowest, (210), at the middle of the film's range of chemical potentials. In rev-vdW-DF2's tests of this slab with Cl, CO and an adatom, a finer k-mesh than the energies' moved an energy of adsorption by up to 0.02 eV (0.8%), a wider cell (where the site was the same) by 0.006 eV (0.3%), and more held layers by 0.04 eV (1.9%), where the percentages are of those energies' mean size. The clean slab has no moment in rev-vdW-DF2, but r²SCAN+rVV10 has a magnetic state that is 41 meV an atom lower, which isn't used.", "method": "Plane-wave PAW DFT in our DFT code. rev-vdW-DF2 made the structures and vibrations, from starts that learned potentials proposed, and r²SCAN+rVV10, optB88-vdW and RPBE are single points on those structures. optB88-vdW is close kin to rev-vdW-DF2, so their agreement shows little, and RPBE has no dispersion, so it binds large fragments too weakly. A star marks what is adsorbed. Each fragment is alone in its cell on a clean face, where a film that grows is crowded and rough. Energies are electronic, with no zero-point energy unless they say so. The slab is Al32Co32, with its lowest 32 atoms held, in a cell of 0.91 nm² by 22.5 Å, with a dipole correction. Its k-mesh is 2×2 shifted for structures and 3×3 shifted for energies, which are extrapolated from a Gaussian smearing of 0.2 eV. Each energy had a search for lower electronic states. rev-vdW-DF2's also tested for a magnet, and the other methods have spin only where it found one. Wavenumbers are with the slab held still, so by the reduced mass the stretch of a bond to one of its atoms is too low, by up to about half where that atom is much the lighter. Reactants and products are each at their lowest found, and apart, from runs that aren't among those timed here. Atoms count as bonded within 1.22 times the sum of their covalent radii plus 0.1 Å, and hollows of different stacking aren't told apart.", "search": "The learned potential PET-MAD began 18 scans and 40 guesses with the bonds half made, and refined the lowest, which it also tried at 24 other places. Another learned potential climbed from 32 copies of the lowest tops. DFT tried 2 of the lowest paths, and a lower one may exist. Moves between sites and conformers are taken to be faster than the step. One calculator jumped between all these structures, which is the likely cause of any warning on its trajectory's energy.", "known_errors": ["Against 15 barriers of small molecules on Ru, Rh, Ir and NiAl, derived from measurements (three are those of functionals that match molecular beams, one of them RPBE), the mean absolute error was 0.41 eV (46% of the mean size) in rev-vdW-DF2, 0.50 (55%) in r²SCAN+rVV10, 0.35 (39%) in optB88-vdW and 0.16 (18%) in RPBE. On average rev-vdW-DF2 put the 7 from the gas 0.56 eV (77%) too low, the 5 splittings on the surface 0.29 eV (31%) too low and the 3 recombinations 0.28 eV (22%) too high. In rev-vdW-DF2, 29 differences between them of over 0.2 eV (0.87 on average) were 58% off, and 86% had the right sign. So rev-vdW-DF2 missed our pass mark (0.2 eV and 25%, with differences under 50% off and 85% right in sign). RPBE met it. Trends between faces are barely tested. No measured case had a halogen, a precursor or a large ligand, or was on Mo or a silicide.", "A random 162 steps were searched again on PET-MAD alone, about three times as hard and from another seed. In rev-vdW-DF2 its top was over 0.1 eV lower (about 14% of a typical barrier) in 24, and that much higher in 11. Only 10 of the lower ones were converged saddles that lead to the products, and those were at most 0.5 eV lower.", "As a test of the program alone, VASP made r²SCAN+rVV10 single points on the same structures for 1099 steps of smaller fragments without spin. Its barriers differed from our DFT code's by a mean 0.004 eV (0.6% of their mean size), and by at most 0.03."], "outcome": "The top is a saddle that was converged on DFT's forces, with a negative curvature along its mode. DFT relaxations from its two sides gave the structures before and after it. Those could stop at 0.05 eV/Å, so either may be a shelf and no true minimum.", "top_above_the_reactants_eV": {"rev-vdW-DF2": 0.64, "r²SCAN+rVV10": 0.66, "optB88-vdW": 0.59, "RPBE": 0.58, "range": "0.08 eV, 13% of their mean size (0.07 eV without RPBE)"}, "reaction_energy_eV": {"rev-vdW-DF2": -0.43, "r²SCAN+rVV10": -0.36, "optB88-vdW": -0.46, "RPBE": -0.61, "range": "0.25 eV, 54% of their mean size (0.10 eV without RPBE)", "signs": "agree"}, "rates": {"about": "By transition-state theory, at kT/h over the highest in free energy of the top and the two sides, with no tunnelling, diffusion or count of equivalent paths. Where two fragments meet, a constant is per site, and is to be multiplied by both coverages. The adsorbate's atoms vibrate harmonically on a rigid slab, with imaginary modes and those under 50 cm⁻¹ raised to that, which understates the entropy of what is loosely bound.", "°C": [200, 300, 400], "forward": {"rev-vdW-DF2_zero_point_change_to_the_top_eV": -0.08, "rev-vdW-DF2_prefactor_over_the_top_at_300_°C_per_s": "1.5e+13", "log10_rate_constant_per_s": {"rev-vdW-DF2": [7.1, 8.2, 9.0], "r²SCAN+rVV10": [6.8, 8.0, 8.8], "optB88-vdW": [7.6, 8.6, 9.3], "RPBE": [7.7, 8.7, 9.4], "range": [0.9, 0.7, 0.6], "range_without_RPBE": [0.8, 0.6, 0.5]}}, "backward": {"rev-vdW-DF2_zero_point_change_to_the_top_eV": -0.04, "rev-vdW-DF2_prefactor_over_the_top_at_300_°C_per_s": "4.8e+12", "log10_rate_constant_per_s": {"rev-vdW-DF2": [1.7, 3.7, 5.0], "r²SCAN+rVV10": [2.1, 4.0, 5.3], "optB88-vdW": [1.8, 3.7, 5.1], "RPBE": [0.4, 2.6, 4.1], "range": [1.7, 1.4, 1.2], "range_without_RPBE": [0.4, 0.3, 0.3]}}}, "in_rev-vdW-DF2": {"apart": {"CH3C(N)NCH(CH)CH2*": "C to 1 Al and 2 Co; C to 1 Al; C to 1 Al and 1 Co; N to 1 Al and 1 Co; C to 1 Co; N to 1 Al and 2 Co", "CH3C(N)N*": "C to 1 Co; N to 2 Al and 1 Co; N to 1 Al and 2 Co", "CH2CHCH*": "C to 1 Al and 2 Co; C to 1 Co (×2)"}, "along_the_path": {"before": {"eV_against_the_top_on_the_structures_mesh": -0.64, "parting_C3–N8_Å": 1.5, "bonded": "C to 1 Al and 2 Co; C to 1 Al; C to 1 Al and 1 Co; N to 1 Al and 1 Co; C to 1 Co; N to 1 Al and 2 Co"}, "top": {"eV_against_the_top_on_the_structures_mesh": 0.0, "parting_C3–N8_Å": 2.1, "bonded": "C to 1 Al and 2 Co; C to 1 Al; C to 1 Al and 1 Co; N to 2 Al and 1 Co; C to 1 Co; N to 1 Al and 2 Co"}, "after": {"eV_against_the_top_on_the_structures_mesh": -0.73, "parting_C3–N8_Å": 3.81, "bonded": "C to 2 Al and 1 Co; C to 1 Al; C to 1 Al and 1 Co; H to 1 Co; N to 2 Al and 1 Co; C to 1 Co; N to 1 Al and 2 Co"}}, "at_the_top": {"bonds_to_the_slab_Å": {"C1–Co(s)": [2.01, 2.13], "C1–Al(s)": [2.1], "C3–Al(s)": [2.27], "C5–Co(s)": [2.13], "C5–Al(s)": [2.39], "N8–Al(s)": [1.97, 2.46], "N8–Co(s)": [2.01], "C9–Co(s)": [2.03], "N14–Al(s)": [1.88], "N14–Co(s)": [1.9, 2.05]}, "own_bonds_Å": {"C1–C3": 1.45, "C3–C5": 1.51, "N8–C9": 1.36, "C9–C10": 1.5, "C9–N14": 1.38}, "bader_charge_e": -2.76, "bader_charges_e": {"C1": -0.67, "C3": -0.04, "C5": -0.37, "N8": -1.29, "C9": 0.77, "C10": 0.03, "N14": -1.38}, "work_function_eV": {"clean": 5.0, "with_it": 3.96}, "d_band_centre_of_the_bonded_atoms_when_clean_eV": -0.72, "largest_move_of_a_slab_atom_Å": 0.27, "wavenumbers_cm-1": "260i 126 127 174 200 271 296 316 337 366 372 408 437 516 552 559 594 629 674 854 891 909 971 990 999 1039 1102 1148 1216 1262 1306 1350 1366 1422 1428 2853 2935 2938 2996 3003 3011 3056", "structure_Å": "C1 0.00 0.00 1.32; H2 0.91 -0.07 1.94; C3 -1.03 0.71 2.06; H4 -0.80 1.00 3.09; C5 -2.49 0.49 1.73; H6 -3.14 1.17 2.30; H7 -2.72 -0.53 2.10; N8 -0.76 2.70 1.44; C9 -1.60 3.70 1.83; C10 -2.43 3.67 3.08; H11 -1.90 4.27 3.84; H12 -2.57 2.66 3.48; H13 -3.40 4.15 2.91; N14 -1.54 4.86 1.09; Al(s) -1.13 0.90 -0.20; Co(s) 1.36 0.71 -0.15; Co(s) -0.20 -1.35 -0.15; Co(s) -3.51 0.85 -0.11; Al(s) 0.67 3.06 0.13; Co(s) -1.89 3.25 -0.13; Al(s) -2.90 5.66 0.08; Co(s) -0.23 5.38 -0.17"}}, "run_times": ["a search for a fragment's poses with the learned potential PET-MAD (78 atoms): 826 s on 16 vCPUs (Intel Xeon).", "a search for a step's saddles with the learned potential PET-MAD (78 atoms): 1,270 s on 16 vCPUs (Intel Xeon).", "rev-vdW-DF2 search for a saddle and its ends in our DFT code, with the learned potential PET-MAD choosing the steps (78 atoms): 583 s on 16 vCPUs (AMD EPYC).", "rev-vdW-DF2 relaxation of a slab in our DFT code (64 atoms): 17 s on 16 vCPUs (AMD EPYC).", "rev-vdW-DF2 single point on a slab in our DFT code, with a search for lower electronic states, 3 runs (64 to 78 atoms): 11 to 557 s each on 16 vCPUs (AMD EPYC).", "r²SCAN+rVV10 single point on a slab in our DFT code, with a search for lower electronic states, 2 runs (64 to 78 atoms): 62 to 75 s each on 16 vCPUs (AMD EPYC).", "optB88-vdW single point on a slab in our DFT code, with a search for lower electronic states, 2 runs (64 to 78 atoms): 23 to 74 s each on 16 vCPUs (AMD EPYC, Intel Xeon).", "RPBE single point on a slab in our DFT code, with a search for lower electronic states, 2 runs (64 to 78 atoms): 15 to 22 s each on 16 vCPUs (AMD EPYC).", "searches for saddles and their ends with a learned potential, and not DFT (78 atoms): 37 s on one shared H100.", "rev-vdW-DF2 force constants of an adsorbate by finite differences in our DFT code, 3 runs (78 atoms): 204 to 943 s each on 16 vCPUs (AMD EPYC, Intel Xeon)."]}